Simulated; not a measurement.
{"formula": "V3IrPt2", "space_group": "P4/mmm", "property": "Bader charges", "method": {"name": "r²SCAN, with Bader's analysis of the density", "program": "our DFT code", "known_error": "In our tests on over 100 crystals, our DFT code's and VASP's mean charges of an element differed by 0.01 e in the median, and by about 0.3 e at most, in perchlorates, where our DFT code's match a calculation with all the electrons."}, "notes": ["A Bader charge is not an oxidation state: in a salt it's usually smaller, and in an alloy it also counts how the atoms share the space.", "Our own script averages the atoms' charges, and gives any maximum of the density on a bond between two like atoms of a non-metal or metalloid to those atoms.", "Electrons between the atoms, as in an electride, count as an atom's unless the density has a maximum there.", "The values leave out spin–orbit coupling.", "The remaining notes are on the crystal's structure and ground state.", "r²SCAN can give a metal moments that are too large, or that the real one lacks, and can choose the wrong order."], "values": {"mean_charges_e": {"V": 1.14, "Ir": -1.21, "Pt": -1.11}, "mean_basin_volumes_Å3": {"V": 9.6, "Ir": 18.1, "Pt": 18.7}}, "structure": {"cell": {"a": 2.718, "c": 11.405}, "sites": [["V", "1a", 0, 0, 0], ["V", "2g", 0, 0, 0.34], ["Ir", "1d", 0.5, 0.5, 0.5], ["Pt", "2h", 0.5, 0.5, 0.1678]], "relaxed_in": "r²SCAN", "starting_structure": "a calculated one from the Alexandria database"}, "ground_state": {"method": "r²SCAN", "program": "our DFT code", "energy_above_hull_meV_per_atom": 41, "magnetic_order": "antiferromagnetic"}, "notes_on_the_results": {"notes": ["The remaining notes are on the crystal's structure and ground state.", "Another structure of this formula, one from Alexandria in space group Imma, lies 9 meV per atom below the crystal."]}, "run_times": {"this_property": ["Our DFT code, r²SCAN single point with Bader charges (12 atoms, 486 k-points, spin-polarised): 34 s on 16 vCPUs (Intel Xeon)."]}}